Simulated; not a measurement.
{"step": "Si3H8* → SiH3SiHSiH3* + H*", "covered_by": "acac*, 3 in the cell, or 1.9 a nm²", "abbreviations": {"acac": "acetylacetonate, C5H7O2"}, "face": "NiSi(111)", "about": "Part of a network of reactions for the thermal atomic layer deposition of NiSi on itself. The slab was cut from the crystal at rev-vdW-DF2's lattice (a = 5.156, b = 3.364, c = 5.600 Å), and is 8.2 Å thick, with its lowest 57% of atoms held and Ni and Si outermost. In rev-vdW-DF2 it had the lowest surface energy, by only 1 to 3%, of 39 endings of 9 low-index faces that aren't polar, each in its smallest cell, at chemical potentials midway between those of the film's equilibria with its two neighbouring solids. In rev-vdW-DF2's tests of this slab with Cl, CO and an adatom, a finer k-mesh than the energies' moved an energy of adsorption by up to 0.01 eV (0.8%), a wider cell (where the site was the same) by 0.009 eV (0.7%), and more held layers by 0.03 eV (2.3%), where the percentages are of those energies' mean size.", "method": "Plane-wave PAW DFT in our DFT code. rev-vdW-DF2 made the structures and vibrations, from starts that learned potentials proposed, and r²SCAN+rVV10, optB88-vdW and RPBE are single points on those structures. optB88-vdW is close kin to rev-vdW-DF2, so their agreement shows little. RPBE has no dispersion, so it binds large fragments too weakly, to the slab and to each other. A star marks what is adsorbed. Energies are electronic, with no zero-point energy unless they say so. PET-MAD ran with D3 dispersion. The slab is Ni56Si64, with its lowest 68 atoms held, in a cell of 1.54 nm² by 27.5 Å, with a dipole correction. Its k-mesh is 2×2 shifted for structures and 3×3 shifted for energies, which are extrapolated from a Gaussian smearing of 0.2 eV. Each energy had a search for lower electronic states. rev-vdW-DF2's also tested for a magnet, and the other methods have spin only where it found one. In a bond or a structure the slab's atoms are marked (s) and the layer's (l), and z is from the slab's highest atom under the layer alone. Atoms count as bonded within 1.22 times the sum of their covalent radii plus 0.1 Å, and hollows of different stacking aren't told apart. Wavenumbers are with the slab held still, so by the reduced mass the stretch of a bond to one of its atoms is too low, by up to about half where that atom is much the lighter. The layer is held still too, so the stretch of a heavy atom's bond to one of its light atoms can be several times too low. The layer's copies are spectators, and whatever the equation names is added to them. Every structure has that same count, which stay whole on the slab but are arranged anew, and its energy is taken against the layer alone, as its own search arranged it, which needn't be the lowest way. What is added can squeeze the spectators into the rest of a small cell, which can cost more than on a wide face at this coverage. Only a metal atom that is added, bare or in a complex, may bond to spectators, and not if one of its ligands is their like. Any other bond to one counts as another species, and so as another step. Whether such a layer would form, or last at a process's temperature, isn't tested here. Each reactant and product is at its lowest found, in a cell of its own with the whole layer. But Si3H8* was sought by landing the free molecule, so a lower form may lie behind a barrier. A path may pass through such a form, and the values still count from the given one.", "the_layer_alone_in_rev-vdW-DF2": {"copies_by_their_bonds": {"C to 1 Ni; C to 1 Si; O to 1 Si (×2)": 2, "C to 1 Si (×2); O to 1 Ni; O to 1 Si": 1}}, "search": "The learned potential PET-MAD began 18 scans and 40 guesses with the bonds half made, tried tops in 80 further arrangements of the spectators, and refined the lowest. DFT tried 2 of its lowest paths, and a lower one may exist. Moves between sites, of the spectators too, are taken to be faster than the step.", "known_errors": ["Against 15 barriers of small molecules on Ru, Rh, Ir and NiAl, derived from measurements (three are those of functionals that match molecular beams, one of them RPBE), the mean absolute error was 0.41 eV (46% of the mean size) in rev-vdW-DF2, 0.50 (55%) in r²SCAN+rVV10, 0.35 (39%) in optB88-vdW and 0.16 (18%) in RPBE. On average rev-vdW-DF2 put the 7 from the gas 0.56 eV (77%) too low, the 5 splittings on the surface 0.29 eV (31%) too low and the 3 recombinations 0.28 eV (22%) too high. In rev-vdW-DF2, 29 differences between them of over 0.2 eV (0.87 on average) were 58% off, and 86% had the right sign. So rev-vdW-DF2 missed our pass mark (0.2 eV and 25%, with differences under 50% off and 85% right in sign). RPBE met it. Trends between faces are barely tested. No measured case had a halogen, a precursor or a large ligand, or was on Mo or a silicide.", "That check is of clean faces. Among spectators only two values were checked, water's binding among O on Ru and CO's barrier to burning among O on Rh (with 0.44 of a layer, against the measured 0.5), and the mean absolute error was 0.18 eV (20% of the mean size) in rev-vdW-DF2, 0.33 (37%) in r²SCAN+rVV10, 0.18 (21%) in optB88-vdW and 0.27 (30%) in RPBE. These are too few for a pass.", "A lower arrangement may exist. A fragment that is no step's reactant has seldom had such a start.", "Of 161 random states and tops on covered faces, a search twice as long from another seed found one lower by over 0.1 eV for 29 (18%), by 1.12 eV at most, and only a higher one for 25. It found one for 1 of the 2 that had none.", "In 14 random cases with no spin in the narrower cells, VASP's r²SCAN+rVV10 gave the saddles' heights over their two ends within 0.008 eV of this program's on average (1.0% of their mean size), and 0.04 eV at worst."], "outcome": "The top is a saddle that was converged on DFT's forces, with a negative curvature along its mode. DFT relaxations from its two sides gave the structures before and after it. Those could stop at 0.05 eV/Å, so either may be a shelf and no true minimum.", "top_above_the_reactants_eV": {"covered": {"rev-vdW-DF2": 0.01, "r²SCAN+rVV10": -0.05, "optB88-vdW": 0.07, "RPBE": 0.41, "range": "0.46 eV, 341% of their mean size (0.12 eV without RPBE)"}}, "top_above_the_free_molecule_eV": {"covered": {"rev-vdW-DF2": -0.51, "r²SCAN+rVV10": -0.59, "optB88-vdW": -0.62, "RPBE": 0.9, "range": "1.52 eV, 232% of their mean size (0.11 eV without RPBE)", "signs": "differ, but only by RPBE's"}}, "top_above_the_products_eV": {"covered": {"rev-vdW-DF2": 1.18, "r²SCAN+rVV10": 1.37, "optB88-vdW": 1.12, "RPBE": 1.21, "range": "0.25 eV, 20% of their mean size (0.25 eV without RPBE)"}}, "reaction_energy_eV": {"covered": {"rev-vdW-DF2": -1.17, "r²SCAN+rVV10": -1.42, "optB88-vdW": -1.05, "RPBE": -0.8, "range": "0.62 eV, 56% of their mean size (0.37 eV without RPBE)", "signs": "agree"}, "clean": {"rev-vdW-DF2": -1.34, "r²SCAN+rVV10": -1.53, "optB88-vdW": -1.34, "RPBE": -1.32}}, "rates": {"about": "By transition-state theory, at kT/h over the highest in free energy of the top and the two sides, with no tunnelling, diffusion or count of equivalent paths. Where two fragments meet, a constant is per site, and is to be multiplied by both coverages. The adsorbate's atoms vibrate harmonically on a rigid slab, with imaginary modes and those under 50 cm⁻¹ raised to that, which understates the entropy of what is loosely bound. They leave out the layer's own vibrations and the entropy of its arrangements.", "°C": [200, 300, 400], "forward": {"rev-vdW-DF2_zero_point_change_to_the_top_eV": -0.07, "rev-vdW-DF2_prefactor_over_the_top_at_300_°C_per_s": "1.4e+12", "log10_rate_constant_per_s": {"rev-vdW-DF2": [12.7, 12.7, 12.6], "r²SCAN+rVV10": [13.0, 13.1, 13.0], "optB88-vdW": [12.1, 12.1, 12.2], "RPBE": [8.5, 9.2, 9.7], "range": [4.5, 3.9, 3.3], "range_without_RPBE": [0.9, 1.0, 0.8]}}, "backward": {"rev-vdW-DF2_zero_point_change_to_the_top_eV": -0.06, "rev-vdW-DF2_prefactor_over_the_top_at_300_°C_per_s": "2.6e+13", "log10_rate_constant_per_s": {"rev-vdW-DF2": [1.4, 3.6, 5.1], "r²SCAN+rVV10": [-1.0, 1.8, 3.6], "optB88-vdW": [2.1, 4.1, 5.6], "RPBE": [1.1, 3.3, 4.9], "range": [3.1, 2.3, 2.0], "range_without_RPBE": [3.1, 2.3, 2.0]}}, "from_the_gas": {"about": "Of an ideal gas that is trapped at every collision, and then either leaves or takes this step, on 15 sites a nm². It assumes a free way to where the path begins, which may be a ready hole in the layer, so the real chance may be orders of magnitude lower.", "collisions_per_site_and_s_at_10_Pa": [8400.0, 7600.0, 7000.0], "log10_chance_per_collision_if_the_way_in_is_free": {"rev-vdW-DF2": [-0.1, -0.5, -0.9], "r²SCAN+rVV10": [0.0, -0.2, -0.5], "optB88-vdW": [0.0, -0.1, -0.3], "RPBE": [-14.5, -12.7, -11.4], "range": [14.5, 12.6, 11.1], "range_without_RPBE": [0.1, 0.4, 0.6]}}}, "in_rev-vdW-DF2": {"apart": {"Si3H8*": "it lies clear of the slab", "H*": "H to 1 Si", "SiH3SiHSiH3*": "Si to 1 Ni and 1 Si; H to 1 Ni"}, "along_the_path": {"before": {"eV_against_the_top_on_the_structures_mesh": -0.01, "parting_Si5–H6_Å": 1.72, "bonded": "Si to 1 Ni; H to 1 Ni"}, "top": {"eV_against_the_top_on_the_structures_mesh": 0.0, "parting_Si5–H6_Å": 1.98, "bonded": "Si to 1 Ni and 1 Si; H to 1 Ni"}, "after": {"eV_against_the_top_on_the_structures_mesh": -0.22, "parting_Si5–H6_Å": 3.02, "bonded": "Si to 1 Ni and 1 Si; H to 1 Ni and 1 Si"}}, "at_the_top": {"bonds_to_the_slab_Å": {"Si5–Ni(s)": [2.36], "Si5–Si(s)": [2.86], "H6–Ni(s)": [1.5]}, "own_bonds_Å": {"Si1–H2": 1.5, "Si1–H3": 1.49, "Si1–H4": 1.5, "Si1–Si5": 2.37, "Si5–H7": 1.5, "Si5–Si8": 2.37, "Si8–H9": 1.5, "Si8–H10": 1.51, "Si8–H11": 1.5}, "bader_charge_e": -0.0, "bader_charges_e": {"Si1": 1.91, "Si5": 0.92, "Si8": 1.84}, "work_function_eV": {"the_layer_alone": 3.85, "with_it": 4.17}, "wavenumbers_cm-1": "303i 47 65 74 101 129 131 184 217 219 396 399 416 474 477 481 516 640 711 811 833 860 911 915 920 1860 2050 2093 2098 2120 2136 2138 2156", "to_the_nearest_spectators_Å": ["H11–H(l) 2.36", "Si5–O(l) 3.31", "Si1–C(l) 3.59"], "structure_Å": "Si1 0.00 0.00 3.98; H2 1.18 0.90 4.18; H3 0.47 -1.41 3.89; H4 -0.87 0.13 5.19; Si5 -1.33 0.73 2.16; H6 0.03 -0.25 1.11; H7 -2.61 0.01 2.45; Si8 -1.55 2.99 2.83; H9 -0.82 3.21 4.13; H10 -0.87 3.88 1.82; H11 -2.95 3.48 3.02; Si(s) -2.63 1.54 -0.25; Ni(s) -0.63 0.40 -0.07; H(l) -5.18 3.21 2.29; O(l) -0.88 -2.45 1.38; C(l) 3.16 -0.56 2.39"}}, "notes": ["On the clean face's lowest proposed path DFT found no saddle, as it only falls towards the products, so there is no top to compare.", "Some of the clean face's values are from a cell of another width.", "Where a top lies below the reactants or the products, the barrier is only the rise to the higher of those.", "In RPBE the reactant lies above the free molecule at this structure, so barriers and rates from that state mean little there."], "doubts": ["The barrier to getting through the layer from the gas has no estimate here, and may be what limits this step.", "Some of these results are doubtful; see the notes after them."], "notes_on_the_results": {"doubts": ["In rev-vdW-DF2 1 of 4 starts of Si3H8* didn't stay as they were. The lowest of those became SiH3SiH2SiH2* + H*, 0.23 eV above the given state, which may be short-lived.", "In rev-vdW-DF2 3 of 5 starts of Si3H8* on the clean face didn't stay as they were. The lowest of those became SiH3SiH2SiH2* + H*, 0.87 eV below the given state, which may be short-lived."]}, "run_times": ["a search for a fragment's layers with the learned potential PET-MAD (190 atoms): 1,984 s on 16 vCPUs (AMD EPYC).", "anneals by molecular dynamics, and relaxations with a learned potential, and not DFT (162 atoms): 159 s on one shared H100.", "relaxations with a learned potential, and not DFT (162 atoms): 2 s on one shared H100.", "rev-vdW-DF2 relaxation of a slab in our DFT code, 4 runs (162 atoms): 160 to 664 s each on 16 vCPUs (AMD EPYC).", "rev-vdW-DF2 single point on a slab in our DFT code, with a search for lower electronic states, 3 runs (162 to 173 atoms): 80 to 1,616 s each on 16 vCPUs (AMD EPYC, Intel Xeon).", "a search for a fragment's poses with the learned potential PET-MAD (131 atoms): 1,126 s on 16 vCPUs (AMD EPYC).", "a search for a step's saddles with the learned potential PET-MAD, 2 runs (131 to 173 atoms): 2,014 to 3,503 s each on 16 vCPUs (AMD EPYC).", "a search for a fragment's poses among spectators with the learned potential PET-MAD (173 atoms): 1,388 s on 16 vCPUs (AMD EPYC).", "rev-vdW-DF2 search for a saddle and its ends in our DFT code, with the learned potential PET-MAD choosing the steps (173 atoms): 2,685 s on 16 vCPUs (Intel Xeon).", "r²SCAN+rVV10 single point on a slab in our DFT code, with a search for lower electronic states, 2 runs (162 to 173 atoms): 442 to 1,344 s each on 16 vCPUs (AMD EPYC, Intel Xeon).", "optB88-vdW single point on a slab in our DFT code, with a search for lower electronic states, 2 runs (162 to 173 atoms): 122 to 151 s each on 16 vCPUs (AMD EPYC).", "RPBE single point on a slab in our DFT code, with a search for lower electronic states, 2 runs (162 to 173 atoms): 87 to 119 s each on 16 vCPUs (AMD EPYC).", "rev-vdW-DF2 force constants of an adsorbate by finite differences in our DFT code, 2 runs (173 atoms): 1,038 to 1,358 s each on 16 vCPUs (AMD EPYC)."]}